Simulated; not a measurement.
{"formula": "Cs2MoBr2F4", "space_group": "I4/mmm", "property": "relaxed structure and formation energy", "method": {"name": "r²SCAN+U+rVV10 (U = 2.7 eV on Mo)", "program": "dft", "known_error": "On oxides and halides with a U in our tests, it missed measured formation enthalpies by 0.03 eV per atom and volumes by 2% on average; but in 131 F-rich crystals, r²SCAN+rVV10, mostly without a U, made every volume smaller than the measured one, by 6% on average. Its competing phases and elements may have used any of our builds. Put on one zero, their energies agreed within 0.13 meV per atom in nine of ten, but about one magnetic run in fifty ended in another state."}, "notes": ["A learned potential took the relaxation's first steps, and DFT finished it. No distortion of lower symmetry was looked for, except any that an order of spins or orbitals brings, so the crystal may be unstable against one.", "The hull is built from a list of measured and predicted phases of these elements, in the same method. Most of those were relaxed by a learned potential and then loosely by DFT, which in a few left the potential's cell as it was.", "The energies of the metals with a U, and of O₂, F₂ and Cl₂, each have a shift that is fitted to measured formation enthalpies.", "In our tests on fluorides of Cr and Co, the method favoured the metal's higher valence by about 0.2 eV per metal atom, which bears on the energy above the hull.", "The formation energy is relative to bcc Cs, Mo's fitted energy, solid Br₂ and F₂'s fitted energy.", "Our list of phases has no other structure of this formula, so none was compared.", "Its gap is called direct or indirect in the zone of the magnetic cell, which is twice as large as the crystal's primitive cell and folds its bands.", "r²SCAN+U+rVV10 can choose the wrong magnetic order, or give one to a crystal that really has none."], "caution": "Some of these results are doubtful; see the notes after them.", "values": {"formation_energy_eV_per_atom": -2.472, "energy_above_hull_meV_per_atom": 10, "band_gap_eV": 2.13, "gap_is_direct": true, "least_direct_gap_eV": 2.13, "density_g_per_cm3": 4.47, "volume_Å3_per_atom": 24.69, "magnetic_order": "antiferromagnetic", "kind_of_order_is_decided_in_this_method": true, "net_moment_μB_per_formula_unit": 0.0, "dimensions_of_bonding": 3, "is_polar": false, "nearest_neighbours_Å": {"Mo–F": 1.94, "Mo–Br": 2.59, "Cs–F": 3.39}, "neighbours": {"Cs": "8 F at 3.39 Å and 4 Br at 3.59 Å", "Mo": "4 F at 1.94 Å and 2 Br at 2.59 Å [MoF₄Br₂ octahedron]", "Br": "1 Mo at 2.59 Å and 4 Cs at 3.59 Å", "F": "1 Mo at 1.94 Å and 4 Cs at 3.39 Å"}, "lowest_mixture_of_other_formulas": [{"formula": "Cs2MoF6", "space_group": "P-3m1", "share_of_atoms": 0.667, "formation_energy_eV_per_atom": -3.031, "structure_is_from": "our own calculations"}, {"formula": "Cs3Mo2Br9", "space_group": "P6_3/mmc", "share_of_atoms": 0.259, "formation_energy_eV_per_atom": -1.465, "structure_is_from": "the Materials Project"}, {"formula": "CsBr3", "space_group": "Pnma", "share_of_atoms": 0.074, "formation_energy_eV_per_atom": -1.102, "structure_is_from": "the Materials Project"}], "energy_above_that_mixture_meV_per_atom": 10}, "structure": {"cell": {"a": 7.13, "c": 8.741}, "sites": [["Cs", "4d", 0, 0.5, 0.25], ["Mo", "2a", 0, 0, 0], ["Br", "4e", 0, 0, 0.296], ["F", "8h", 0.1925, 0.1925, 0]], "relaxed_in": "r²SCAN+U+rVV10 (U = 2.7 eV on Mo)", "before_relaxation": {"source": "a calculated one from the Alexandria database", "space_group": "I4/mmm", "cell": {"a": 7.366, "c": 9.343}, "sites": [["Cs", "4d", 0, 0.5, 0.25], ["Mo", "2a", 0, 0, 0], ["Br", "4e", 0, 0, 0.281], ["F", "8h", 0.1902, 0.1902, 0]]}}, "notes_on_the_results": {"notes": ["The lowest orders that were compared lie within 1 meV per magnetic atom of each other, so in this method the crystal would order only below about 10 K, if at all, unless other pairs of spins couple more strongly.", "Occupations of the d shells' natural orbitals, out of 1 for each spin, with U = 2.7 eV on Mo: Mo, majority 0.98 × 2, 0.38, 0.31, 0.23 and minority 0.34, 0.28, 0.19, 0.15 × 2.", "The electrons with a U may settle in several states, and this is the lowest that a search found in this cell.", "The gap in r²SCAN+U+rVV10 may be too narrow, but a U on Mo or W can also open a gap in a crystal that is really a metal."]}, "run_times": {"relaxation_and_ground_state": ["The learned potential PET-MAD, first guess at the structure, which DFT may not use (9 atoms): 11 s on 4 vCPUs (AMD EPYC).", "r²SCAN+U+rVV10 single point, 10 runs (spin-polarised): from 13 s (9 atoms, 32 k-points, light settings) to 37 s (9 atoms, 192 k-points) on 4 vCPUs (Intel Xeon), summing to 3.8 min.", "r²SCAN+U+rVV10 single point (18 atoms, 96 k-points, spin-polarised): 16 s on 16 vCPUs (Intel Xeon).", "r²SCAN+U+rVV10 search for the lowest filling of the orbitals, 2 runs (spin-polarised, light settings): 25 s (18 atoms, 8 k-points) and 78 s (9 atoms, 16 k-points) on 4 vCPUs (Intel Xeon).", "r²SCAN+U+rVV10 relaxation (9 atoms, 75 k-points, spin-polarised, 5 steps): 13 s on 16 vCPUs (Intel Xeon).", "r²SCAN+U+rVV10 single point (9 atoms, 3×3×3 k-mesh, light settings): 9 s on 4 vCPUs (Intel Xeon).", "r²SCAN+U+rVV10 single point with band energies, 2 runs (18 atoms, 96 k-points, spin-polarised): 13 s (bands at 15 k-points) and 35 s (bands at 33 k-points) on 16 vCPUs (Intel Xeon).", "Together these used 44 vCPU-minutes."]}}